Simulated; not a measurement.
{"formula": "Gd2CCl2", "space_group": "P-3m1", "property": "band gap", "method": {"name": "HSE06, without phonons or spin–orbit coupling", "program": "dft", "known_error": "In our tests on 150 semiconductors to which it gave 1 to 4 eV, HSE06 missed the measured gap by 0.3 eV on average, and was up to about 1 eV too narrow in ionic ones."}, "notes": ["Whether the gap is direct is judged in the zone of the magnetic cell, which is twice as large as the crystal's primitive cell and folds its bands.", "HSE06 with spin–orbit coupling isn't set up here for magnets.", "The remaining notes are on the crystal's structure and ground state.", "r²SCAN+rVV10 can choose the wrong magnetic order, or give one to a crystal that really has none."], "caution": "The crystal's structure or ground state is in some doubt; see the notes after the results.", "values": {"band_gap_eV": 1.45, "gap_type": "indirect, but nearly direct", "least_direct_gap_eV": 1.47, "band_gap_with_spin_orbit_eV": null}, "measured": ["Measured: band gap 0.39 eV (layered trigonal MXene-type, powder, UV-vis-NIR diffuse reflectance)."], "structure": {"cell": {"a": 3.751, "c": 9.214}, "sites": [["Gd", "2d", "1/3", "2/3", 0.1486], ["C", "1a", 0, 0, 0], ["Cl", "2d", "1/3", "2/3", 0.6617]], "relaxed_in": "r²SCAN+rVV10", "starting_structure": "a measured one from the Crystallography Open Database"}, "ground_state": {"method": "r²SCAN+rVV10", "program": "dft", "energy_above_hull_meV_per_atom": 13, "band_gap_eV": 1.0, "magnetic_order": "antiferromagnetic", "kind_of_order_is_decided_in_this_method": false}, "notes_on_the_results": {"notes": ["The remaining notes are on the crystal's structure and ground state.", "The magnetic order is undecided, since the lowest states are too close to rank with confidence.", "The gap depends on the order: in r²SCAN+rVV10 and on the same k-points, another state, with a net moment of 14.0 μB per formula unit, has a gap that is 0.40 eV narrower."]}, "run_times": {"this_property": ["HSE06 single point with band energies (10 atoms, 36 k-points, bands at 7 k-points, spin-polarised): 45 s on 16 vCPUs (AMD EPYC).", "PBEsol+U single point (10 atoms, 18 k-points, spin-polarised): 9 s on 4 vCPUs (AMD EPYC).", "HSE06 single point (10 atoms, 36 k-points, spin-polarised): 98 s on 16 vCPUs (AMD EPYC).", "Together these used 39 vCPU-minutes."]}}